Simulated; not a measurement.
{"formula": "MgTeCl6", "space_group": "C2/m", "property": "spin–orbit splittings at the band edges", "method": {"name": "r²SCAN with spin–orbit coupling", "program": "dft", "known_error": "In our tests on 11 semiconductors with no atom heavier than tellurium, r²SCAN's split-off energies were typically 5% under the measured ones (in Carrier and Wei, arXiv:cond-mat/0403409), while its gaps are usually too narrow, and its spin splittings have had only one test against measurement (Sakano et al., arXiv:1205.3005)."}, "notes": ["The bands, and so the gap, were made self-consistent with spin–orbit coupling, with no atom moved.", "The crystal has an inversion, which with time reversal keeps every level twofold, so no band's spins are split.", "Coordinates of k are in the reciprocal axes of the conventional cell.", "The remaining notes are on the crystal's structure and ground state.", "The gap of a halide in r²SCAN+rVV10 is typically 25 to 35% too narrow, by our tests.", "With spin–orbit coupling a gap in r²SCAN+rVV10 is usually too narrow, so it needn't be nearer the real one than the gap without."], "caution": "Some of these results are doubtful; see the notes after them.", "values": {"r²SCAN_gap_without_the_coupling_eV": 2.73, "r²SCAN_gap_with_the_coupling_eV": 2.6, "valence_top_at": "near k = (0.23, 0.02, 0.29)", "conduction_bottom_at": "zone-boundary point k = (0.5, 0.5, −0.5)", "valence_spin_splitting_meV": 0, "valence_spin_splitting_coefficient_α_eV_Å": 0, "conduction_spin_splitting_meV": 0, "conduction_spin_splitting_coefficient_α_eV_Å": 0}, "structure": {"cell": {"a": 6.277, "b": 10.897, "c": 6.277, "beta": 108.41}, "sites": [["Mg", "2a", 0, 0, 0], ["Te", "2d", 0, 0.5, 0.5], ["Cl", "4i", 0.2526, 0, 0.7482], ["Cl", "8j", 0.2419, 0.159, 0.2422]], "relaxed_in": "r²SCAN+rVV10", "starting_structure": "a calculated one from the Alexandria database"}, "ground_state": {"method": "r²SCAN+rVV10", "program": "dft", "energy_above_hull_meV_per_atom": 79, "magnetic_order": "none"}, "notes_on_the_results": {"notes": ["Without the coupling, the conduction edge at the zone-boundary point k = (0.5, 0.5, −0.5) has three levels within 1.02 eV. With it, the second pair of levels there lies 883 meV higher than the first, and the third 1.27 eV higher. The closest fit to one threefold level has a split-off energy of 648 meV. That doesn't count as a value, since levels so far apart may be unrelated, and fit by chance.", "Without the coupling, the valence edge isn't a threefold level that lies clear of the other bands, so it gets no split-off energy."]}, "run_times": {"this_property": ["r²SCAN single point, 2 runs (8 atoms): 8 s (45 k-points) and 13 s (192 k-points) on 4 vCPUs (Intel Xeon).", "r²SCAN single point with band energies, 2 runs (8 atoms, 45 k-points): 11 s (bands at 40 k-points) and 15 s (bands at 119 k-points) on 4 vCPUs (Intel Xeon).", "r²SCAN+SOC single point with band energies (8 atoms, 45 k-points, with a search for the band edges over many further k-points): 12 s on 16 vCPUs (Intel Xeon).", "Together these used 6.3 vCPU-minutes."]}}